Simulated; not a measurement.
{"formula": "C44H26", "space_group": "P-1", "property": "Bader charges", "method": {"name": "r²SCAN+rVV10, with Bader's analysis of the density", "program": "our DFT code", "known_error": "In our tests on over 100 crystals, our DFT code's and VASP's mean charges of an element differed by 0.01 e in the median, and by about 0.3 e at most, in perchlorates, where our DFT code's match a calculation with all the electrons."}, "notes": ["Sites are numbered by element in the order of the structure's list, and are given only where an element's atoms differ by 0.05 e or more.", "A Bader charge is not an oxidation state: in a salt it's usually smaller, and in an alloy it also counts how the atoms share the space.", "Our own script averages the atoms' charges, and gives any maximum of the density on a bond between two like atoms of a non-metal or metalloid to those atoms."], "caution": "The crystal's structure or ground state is in some doubt; see the notes after the results.", "structure": {"cell": {"a": 7.841, "b": 8.61, "c": 10.649, "alpha": 99.08, "beta": 90.6, "gamma": 113.99}, "sites": [["C", "2i", 0.0138, 0.1384, 0.3349], ["C", "2i", 0.0128, 0.4886, 0.7931], ["C", "2i", 0.0359, 0.4139, 0.2852], ["C", "2i", 0.0436, 0.7702, 0.7455], ["C", "2i", 0.067, 0.6952, 0.2398], ["C", "2i", 0.1336, 0.2227, 0.4411], ["C", "2i", 0.1397, 0.5761, 0.9001], ["C", "2i", 0.1626, 0.5015, 0.3951], ["C", "2i", 0.1713, 0.8536, 0.8546], ["C", "2i", 0.189, 0.7791, 0.3448], ["C", "2i", 0.2098, 0.4062, 0.4763], ["C", "2i", 0.2159, 0.7544, 0.9302], ["C", "2i", 0.2405, 0.6853, 0.426], ["C", "2i", 0.2478, 0.1199, 0.0165], ["C", "2i", 0.2623, 0.0431, 0.8935], ["C", "2i", 0.3296, 0.4946, 0.5866], ["C", "2i", 0.3381, 0.2967, 0.0572], ["C", "2i", 0.3612, 0.7676, 0.537], ["C", "2i", 0.3746, 0.1511, 0.8141], ["C", "2i", 0.4043, 0.6734, 0.6166], ["C", "2i", 0.4514, 0.4057, 0.9782], ["C", "2i", 0.469, 0.3275, 0.8561], ["H", "2i", 0.0263, 0.766, 0.1784], ["H", "2i", 0.0407, 1.0012, 0.6897], ["H", "2i", 0.174, 0.1506, 0.5015], ["H", "2i", 0.1618, 0.0395, 0.0805], ["H", "2i", 0.1773, 0.5021, 0.9595], ["H", "2i", 0.2478, 0.9191, 0.3694], ["H", "2i", 0.3161, 0.8197, 1.0129], ["H", "2i", 0.3183, 0.3489, 0.1525], ["H", "2i", 0.3628, 0.4206, 0.6487], ["H", "2i", 0.393, 0.0957, 0.7192], ["H", "2i", 0.4174, 0.9073, 0.5616], ["H", "2i", 0.4397, 0.5964, 0.2076], ["H", "2i", 0.4952, 0.74, 0.7033]], "relaxed_in": "r²SCAN+rVV10", "starting_structure": "a measured one from the Crystallography Open Database"}, "values": {"mean_charges_e": {"C": -0.03, "H": 0.05}, "charges_of_unlike_sites_e": {"C1": -0.05, "C2": -0.01, "C3": -0.02, "C4": -0.01, "C5": -0.04, "C6": -0.04, "C7": -0.03, "C8": -0.03, "C9": -0.02, "C10": -0.04, "C11": 0.0, "C12": -0.04, "C13": -0.01, "C14": -0.04, "C15": -0.02, "C16": -0.02, "C17": -0.04, "C18": -0.05, "C19": -0.04, "C20": -0.02, "C21": -0.01, "C22": -0.04}, "mean_basin_volumes_Å3": {"C": 10.5, "H": 6.8}}, "ground_state": {"method": "r²SCAN+rVV10", "program": "our DFT code", "energy_above_hull_meV_per_atom": 141, "magnetic_order": "none"}, "notes_on_the_results": {"notes": ["The remaining notes are on the crystal's structure and ground state.", "In our tests on crystals of molecules, so narrow a gap in r²SCAN+rVV10 was typically 25 to 40% narrower than HSE06's, which may itself be too narrow."]}, "run_times": {"this_property": ["Our DFT code, r²SCAN+rVV10 single point with Bader charges (70 atoms, 75 k-points): 37 s on 16 vCPUs (AMD EPYC)."]}}